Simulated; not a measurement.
{"formula": "Ag2Cu4F9", "space_group": "C2/c", "property": "magnetic ground state among collinear orders", "method": {"name": "r²SCAN", "program": "dft", "known_error": "On oxides and halides that come out as metals without a U in our tests, it told rightly whether a magnet has a net moment or is an antiferromagnet in 25 of 44, and gave moments to 32 of 38 that have no magnetic order. Its competing phases and elements may have used any of our builds. Put on one zero, their energies agreed within 0.13 meV per atom in nine of ten, but about one magnetic run in fifty ended in another state."}, "notes": ["The moments are spins alone, and a site's is that within a sphere whose radius is about 0.4 of its atom's shortest bond.", "A label such as Cu1 counts that element's sites, in the structure's order.", "Without a U, r²SCAN can turn an insulating oxide or halide with moments into a metal.", "r²SCAN can give a metal moments that are too large, or that the real one lacks, and can choose the wrong order."], "caution": "Some of these results are doubtful; see the notes after them.", "values": {"magnetic_order": "ferromagnetic", "kind_of_order_is_decided_in_this_method": true, "net_moment_μB_per_formula_unit": 3.0, "magnetisation_T": 0.18, "site_moments_μB": {"Cu1": 0.58, "Cu2": 0.62, "F2": 0.07, "F3": 0.08, "F4": 0.07, "F5": 0.06}, "spin_polarisation_at_fermi_level_percent": -100, "whole_band_gap_of_the_insulating_spin_eV": 1.85, "list_of_orders": [{"order": "parallel spins", "energy_meV_per_magnetic_atom": 0}, {"order": "spins opposed in all of the Cu1–Cu2 pairs at 3.03 Å, none of the Cu2–Cu2 pairs at 3.06 Å, none of the Cu1–Cu2 pairs at 3.62 Å, none of the Cu1–Cu1 pairs at 3.76 Å and all at 3.93 Å", "energy_meV_per_magnetic_atom": 6.0}, {"order": "spins opposed in all of the Cu1–Cu2 pairs at 3.03 Å, all of the Cu2–Cu2 pairs at 3.06 Å, none of the Cu1–Cu2 pairs at 3.62 Å, none of the Cu1–Cu1 pairs at 3.76 Å and none at 3.93 Å", "energy_meV_per_magnetic_atom": 9.9}, {"order": "spins opposed in all of the Cu1–Cu2 pairs at 3.03 Å, none of the Cu2–Cu2 pairs at 3.06 Å, all of the Cu1–Cu2 pairs at 3.62 Å, all of the Cu1–Cu1 pairs at 3.76 Å and all at 3.93 Å", "energy_meV_per_magnetic_atom": 40}]}, "structure": {"cell": {"a": 9.328, "b": 5.593, "c": 15.301, "beta": 100.15}, "sites": [["Ag", "8f", 0.012, 0.0192, 0.1562], ["Cu", "8f", 0.1575, 0.4389, 0.6798], ["Cu", "8f", 0.1707, 0.4895, 0.9851], ["F", "4e", 0, 0.6825, 0.25], ["F", "8f", 0.004, 0.4019, 0.0938], ["F", "8f", 0.1849, 0.1828, 0.9266], ["F", "8f", 0.1764, 0.2411, 0.5683], ["F", "8f", 0.1935, 0.252, 0.2498]], "relaxed_in": "r²SCAN", "starting_structure": "a calculated one from the Alexandria database"}, "ground_state": {"method": "r²SCAN", "program": "dft", "energy_above_hull_meV_per_atom": 111}, "notes_on_the_results": {"notes": ["By their coarse meshes of k-points, the list's energies can be several meV off.", "The polarisation is averaged over about 0.1 eV, and is negative since it favours the minority spin.", "The pairs that F bridges at over 140° are Cu–F–Cu at 3.76 to 4.08 Å (142 to 143°).", "This is the lowest state found from 19 collinear starts. The list's distances and energies, per Cu, are from rougher runs with fewer k-points, on the structure relaxed from parallel spins. With the full k-points, and relaxed only where that promised a gain, the best other state lies 5.9 meV per Cu higher. The list leaves out further states, from +12.5 up.", "The ground state's Fermi level lies about 0.3 eV above a gap of about 0.3 eV, with 2 electrons between them for every 30 atoms. It is a half-metal, with its gap in the majority spin."]}}